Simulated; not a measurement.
{"formula": "ZnWO4", "space_group": "P2/c", "property": "infrared spectrum", "method": {"name": "r²SCAN, from the harmonic vibrations at Γ and the Born charges", "program": "dft", "known_error": "In our tests of r²SCAN on 200 measured infrared and Raman lines of 41 crystals, half of the frequencies were within 1.6% and nine in ten within 7%, soft ones worst, but no intensity was compared with a measurement."}, "notes": ["By symmetry, the optical modes are 8Ag + 10Bg, seen in Raman spectra alone; and 7Au + 8Bu, seen in infrared spectra alone.", "The lines are at their harmonic, transverse frequencies. Stability away from Γ wasn't calculated. Only some are described one by one, mostly the strongest. Intensities are areas, averaged over directions and for a mole of the formula as it's written. A relative one has the largest as 100, and is null where symmetry forbids the line. Brackets give the direction of the field that is absorbed. Only the main shares of the kinetic energy are given. A line with no motion named may still stretch bonds.", "The values leave out spin–orbit coupling.", "The remaining notes are on the crystal's structure and ground state.", "In a wide-gap oxide of Ti, V, Nb, Ta, Mo or W, the gap in r²SCAN is typically 0 to 15% below the measured edge of absorption, by our tests."], "caution": "Some of these results are doubtful; see the notes after them.", "structure": {"cell": {"a": 4.675, "b": 5.725, "c": 4.912, "beta": 90.57}, "sites": [["Zn", "2e", 0, 0.1797, 0.25], ["W", "2f", 0.5, 0.683, 0.25], ["O", "4g", 0.2438, 0.124, 0.5969], ["O", "4g", 0.2832, 0.394, 0.0635]], "relaxed_in": "r²SCAN", "starting_structure": "a measured one from the Crystallography Open Database"}, "values": {"infrared_active_lines": 15, "strongest_line_cm-1": 547, "its_intensity_km_per_mol": 1493, "total_intensity_km_per_mol": 5941, "highest_polar_longitudinal_frequency_cm-1": 897, "lines": [{"frequency_cm-1": 87, "symmetry": "Bg", "relative_intensity": null, "raman_active": true, "kinetic_energy": "W 77%, Zn 16%"}, {"frequency_cm-1": 240, "symmetry": "Bu (⊥ b)", "relative_intensity": 51, "raman_active": false, "kinetic_energy": "O 84%"}, {"frequency_cm-1": 261, "symmetry": "Bu (⊥ b)", "relative_intensity": 20, "raman_active": false, "kinetic_energy": "O 86%"}, {"frequency_cm-1": 341, "symmetry": "Au (∥ b)", "relative_intensity": 14, "raman_active": false, "kinetic_energy": "O 89%"}, {"frequency_cm-1": 510, "symmetry": "Au (∥ b)", "relative_intensity": 20, "raman_active": false, "kinetic_energy": "O 96%", "motion": "stretches W–O"}, {"frequency_cm-1": 547, "symmetry": "Bu (⊥ b)", "relative_intensity": 100, "raman_active": false, "kinetic_energy": "O 90%", "motion": "stretches W–O"}, {"frequency_cm-1": 658, "symmetry": "Au (∥ b)", "relative_intensity": 44, "raman_active": false, "kinetic_energy": "O 96%", "motion": "stretches W–O"}, {"frequency_cm-1": 756, "symmetry": "Bu (⊥ b)", "relative_intensity": 83, "raman_active": false, "kinetic_energy": "O 89%", "motion": "stretches W–O"}, {"frequency_cm-1": 860, "symmetry": "Au (∥ b)", "relative_intensity": 13, "raman_active": false, "kinetic_energy": "O 99%", "motion": "stretches W–O"}, {"frequency_cm-1": 901, "symmetry": "Ag", "relative_intensity": null, "raman_active": true, "kinetic_energy": "O 97%", "motion": "stretches W–O"}], "all_absorbing_lines_cm-1": [143, 156, 178, 240, 261, 278, 321, 341, 431, 455, 510, 547, 658, 756, 860], "their_relative_intensities": [10, 9, 11, 51, 20, 0, 12, 14, 4, 8, 20, 100, 44, 83, 13]}, "measured": ["The measured highest Raman-active phonon that isn't an LO mode is 906 cm⁻¹, by Raman spectroscopy, on a single crystal (Krutyak et al., 2020).", "A measured frequency includes anharmonicity, which a harmonic one leaves out, and a mode that the measurement doesn't see can lie higher."], "ground_state": {"method": "r²SCAN", "program": "dft", "energy_above_hull_meV_per_atom": 0, "magnetic_order": "none"}, "notes_on_the_results": {"notes": ["The measured lines, matched by symmetry and order, are from Errandonea et al. (arXiv:0809.0207; at 300 K).", "The second strongest line, at 756 cm⁻¹, is 83% as strong as the strongest, so a small error could make them change places.", "The Born charges, as means over directions and each element's atoms, are 2.87 for Zn, 6.18 for W and −2.26 for O.", "The remaining notes are on the crystal's structure and ground state.", "Learned potentials relaxed some other structures of this formula and put them higher, and DFT didn't calculate them, so one may still be lower."]}, "run_times": {"this_property": ["r²SCAN DFPT Γ-point phonons, permittivity and Born charges with their ground state (12 atoms, 72 k-points, 288-point k-mesh for the field's response in a reduced basis): 5.0 min on 16 vCPUs (Intel Xeon)."]}}